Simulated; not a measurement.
{"formula": "Hf2Au", "space_group": "I4/mmm", "property": "relaxed structure and ground state", "method": {"name": "BLYP", "program": "dft", "in_general": "The crystal is relaxed with density functional theory in a plane-wave PAW code, using BLYP, a GGA functional, with spin. DFT starts from a learned potential's guess (PET-MAD or PET-OMat) where that lies near the starting structure, and from the starting structure too where the guess goes far. A few collinear magnetic orders are tried wherever a moment survives, and the relaxation keeps the starting symmetry unless such an order lowers it. All this is at 0 K, for perfectly ordered crystals, without zero-point energy, spin–orbit coupling, a Hubbard U or long-range dispersion forces."}, "structure": {"cell": {"a": 3.295, "c": 11.86}, "sites": [["Hf", "4e", 0, 0, 0.3363], ["Au", "2a", 0, 0, 0]], "relaxed_in": "BLYP", "starting_structure": "a measured one from the Crystallography Open Database", "before_relaxation": {"space_group": "I4/mmm", "cell": {"a": 3.231, "c": 11.606}, "sites": [["Hf", "4e", 0, 0, 0.34], ["Au", "2a", 0, 0, 0]]}}, "values": {"volume_Å3_per_atom": 21.47, "density_g_per_cm3": 14.28, "formation_energy_eV_per_atom": -0.452, "band_gap_eV": 0.0, "magnetic_order": "none"}, "measured": ["Measured at an unlisted temperature: a = 3.231 Å and c = 11.606 Å (Transactions of the Metallurgical Society of AIME 224, 195, 1962; COD 1510176). The relaxed volume is 6.3% larger. In the measured cell, the relaxed fractional coordinates put every atom within 0.05 Å of its measured place."], "notes_on_the_results": {"notes": ["Relaxed Hf₂Au: space group I4/mmm, 3 atoms in the primitive cell, 21.47 Å³ per atom, 14.28 g/cm³", "Neighbours: Hf has 4 Au at 3.03 Å and 8 Hf (4 at 3.10 and 4 at 3.30 Å) [cuboctahedron]. Au has 8 Hf at 3.03 Å and 4 Au at 3.30 Å [cuboctahedron].", "Formation energy: −0.452 eV per atom, from hcp Hf (space group P6_3/mmc) and fcc Au (space group Fm-3m).", "Magnetism: no moments. No lower state came from starting with parallel spins.", "Band gap (BLYP): none, so it is a metal. The density of states at the Fermi level, averaged over about 0.1 eV, is 0.41 per eV per atom."]}, "run_times": {"this_calculation": ["BLYP single point, 4 runs (3 atoms): from 4 s (512 k-points, light settings) to 7 s (512 k-points, spin-polarised, light settings) on 4 vCPUs (AMD EPYC), summing to 21 s.", "BLYP relaxation, 2 runs (3 atoms): 8 s (800 k-points, 5 steps) and 13 s (3,200 k-points, 3 steps) on 4 vCPUs (AMD EPYC).", "BLYP single point with band energies (3 atoms, 800 k-points, bands at 283 k-points): 10 s on 4 vCPUs (AMD EPYC).", "Together these used 3.5 vCPU-minutes."]}}